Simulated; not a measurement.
{"formula": "Tl3IrF6", "space_group": "Immm", "property": "refractive index and optical absorption", "method": {"name": "r²SCAN with spin–orbit coupling, by independent particles, with the shift that would give HSE06's gap without the coupling, and without excitons, local fields or phonons", "program": "dft", "known_error": "In our tests it missed 15 measured gaps of compounds of Tl, Pb or Bi by 0.4 eV on average, mostly too low, and eight refractive indices were 4% too high."}, "notes": ["Each transition is smeared by 0.1 eV, which limits how well an onset is placed.", "If this gap lies between the filled and the empty d levels of Ir, excitations within that shell can absorb light far below it.", "In our tests on five halides of Tl or Pb, HSE06's gap with the coupling was 0.4 to 1.0 eV narrower than the measured one.", "The remaining notes are on the crystal's structure and ground state.", "In our tests on compounds of Rh, Ir, Pd, Pt or Au with oxygen or a halogen, the gap in r²SCAN was typically 30 to 50% narrower than HSE06's, which may itself be too wide.", "With spin–orbit coupling a gap in r²SCAN is usually too narrow, so it needn't be nearer the real one than the gap without."], "structure": {"cell": {"a": 5.967, "b": 7.095, "c": 9.29}, "sites": [["Tl", "2a", 0, 0, 0], ["Tl", "4j", 0.5, 0, 0.2895], ["Ir", "2c", 0.5, 0.5, 0], ["F", "4i", 0, 0, 0.2834], ["F", "8n", 0.246, 0.3131, 0]], "relaxed_in": "r²SCAN", "starting_structure": "a calculated one, made by putting other elements into a structure from the Materials Project or the Crystallography Open Database and relaxing it with the learned potential PET-OMat"}, "values": {"refractive_index_at_long_wavelengths": 1.85, "electronic_permittivity": 3.41, "refractive_index_at_589_nm": 1.9, "refractive_index_at_589_nm_by_polarisation": {"along a": 1.93, "along b": 1.86, "along c": 1.91}, "birefringence_at_long_wavelengths": 0.05, "birefringence_at_589_nm": 0.065, "abbe_number": 18, "onset_of_direct_absorption_at_1_per_μm_eV": 2.92, "onset_above_band_gap_eV": 0.11, "onset_of_direct_absorption_at_10_per_μm_eV": 5.71, "direct_absorption_at_589_nm_per_μm": 0, "efficiency_of_an_ideal_solar_cell_0.5_μm_thick_by_direct_absorption_percent": 5.3}, "ground_state": {"method": "r²SCAN", "program": "dft", "energy_above_hull_meV_per_atom": 39, "magnetic_order": "none"}, "notes_on_the_results": {"notes": ["Every transition is moved up by 1.27 eV, which without the coupling would make the least direct gap 3.35 eV, as in HSE06. The coupling narrows r²SCAN's least direct gap by 0.52 eV, to 1.56 eV, which the shift makes 2.82 eV. It narrows r²SCAN's band gap by 0.54 eV, and the same change turns the 3.35 eV in HSE06 into 2.81 eV.", "Some polarisation reaches 1 per μm at 2.86 eV, and at 3.07 eV all of them do, a spread of 0.21 eV. By axis, it is first reached at 2.86 eV along a, 3.07 eV along b and 2.93 eV along c.", "Up to 10 eV, the mean ε₂, smoothed by 0.1 eV, has peaks of 0.63 at 4.3 eV, 4.6 at 6.3 eV and 4.0 at 9.7 eV.", "Sunlight (AM1.5G) offers 3.0 mA/cm² above the band gap of 2.81 eV, of which a film 500 nm thick on a mirror, with no reflection at its front, absorbs 2.3. With only the radiative loss of a perfect absorber with that gap, a film's efficiency would be 5.3%.", "Without the coupling, by the same functional and shift, absorption would reach 1 per μm at 3.50 eV, which is 0.15 eV above its band gap of 3.35 eV; the spread between polarisations would be 0.22 eV; the index at 589 nm would be 1.87; the Abbe number would be 26.5; a film's efficiency would be 1.3%."]}, "run_times": {"this_property": ["r²SCAN single point, 2 runs (10 atoms): 4 s (48 k-points) and 12 s (192 k-points) on 4 vCPUs.", "HSE06 single point with band energies (10 atoms, 48 k-points, bands at 7 k-points): 13 s on 16 vCPUs (AMD EPYC).", "r²SCAN+SOC single point with band energies (10 atoms, 48 k-points, with a search for the band edges over many further k-points): 7 s on 16 vCPUs (Intel Xeon).", "r²SCAN+SOC single point with independent-particle optics (10 atoms, 75 k-points, 4,800-point k-mesh for the optics, 186 bands): 6.0 min on 16 vCPUs (AMD EPYC).", "r²SCAN single point with independent-particle optics (10 atoms, 75 k-points, 4,800-point k-mesh for the optics, 93 bands): 55 s on 16 vCPUs (AMD EPYC).", "r²SCAN single point with independent-particle optics (10 atoms, 75 k-points, 93 bands, k·p interpolation between the k-points): 53 s on 4 vCPUs (Intel Xeon).", "Together these used 2.0 vCPU-hours."]}}